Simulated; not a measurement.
{"formula": "BaSr2MgI8", "space_group": "P2/m", "property": "orbital make-up of the electronic states", "method": {"name": "r²SCAN+rVV10, with Löwdin's projections of the states", "program": "our DFT code", "known_error": "In our tests on 61 crystals, our DFT code and VASP agreed within 0.05 eV on a centre and 1 point on a share nine times in ten, but another choice of orbitals often changes a share by 10 to 60% of itself, and typically moves a centre by 0.1 eV, or by 0.3 for an early metal's d and 0.7 for a metal's p."}, "notes": ["Our DFT code projects the states on free atoms' orbitals, made orthogonal by Löwdin's method, and our own script averages over energy, so counts and shares are approximate.", "A shell's centre is the mean energy of the middle 80% of its filled states, over all its element's atoms, and its marks are the means around their 10% and 90% points. Its count includes its share of the bonds, so a formally empty shell has one too.", "Energies are from the valence-band top, and states are counted down to −17 eV. A shell may have gaps between its marks, so its centre is a mean and needn't be a level. Weight in a distant band can pull a mark far out, and the centre too.", "The shares of the highest filled and the lowest empty state are means over any states that are degenerate with them. Those within 0.3 eV can differ, since a flatter band nearby can outweigh that state.", "The empty d shells of Ba and Sr are projected on for the shares, and not for the counts.", "The d shells of Ba and Sr are wide enough to take in part of the neighbours' states, so their weight in the filled states can be too high.", "These states are calculated without spin–orbit coupling, which would split Ba 5p and I 5p.", "The remaining notes are on the crystal's structure and ground state.", "The gap of a halide in r²SCAN+rVV10 is typically 25 to 35% too narrow, by our tests.", "With spin–orbit coupling a gap in r²SCAN+rVV10 is usually too narrow, so it needn't be nearer the real one than the gap without."], "caution": "Some of these results are doubtful; see the notes after them.", "values": {"filled_shells": {"Ba 5p": {"electrons_per_atom": 6.0, "centre_eV": -12.3, "lower_mark_eV": -12.5, "upper_mark_eV": -11.1}, "I 5p": {"electrons_per_atom": 5.7, "centre_eV": -1.26, "lower_mark_eV": -2.4, "upper_mark_eV": -0.4}}, "shares_within_0.3_eV_of_the_valence_band_top_percent": {"I 5p": 96, "Sr 4d": 2, "Ba 5d": 1, "the rest": 1}, "shares_within_0.3_eV_of_the_conduction_band_bottom_percent": {"Ba 5d": 24, "Sr 4d": 22, "I 5p": 7, "the rest": 47}, "shares_of_the_highest_filled_state_percent": {"I 5p": 99, "Sr 4d": 1, "the rest": 1}, "shares_of_the_lowest_empty_state_percent": {"Ba 5d": 27, "Sr 4d": 11, "I 5p": 4, "the rest": 58}}, "structure": {"cell": {"a": 7.232, "b": 9.642, "c": 7.623, "beta": 90.58}, "sites": [["Ba", "1a", 0, 0, 0], ["Sr", "2l", 0.5, 0.2645, 0.5], ["Mg", "1b", 0, 0.5, 0], ["I", "2m", 0.2566, 0, 0.6321], ["I", "2n", 0.2313, 0.5, 0.6715], ["I", "4o", 0.2409, 0.2845, 0.1452]], "relaxed_in": "r²SCAN+rVV10", "starting_structure": "a calculated one from the Alexandria database"}, "ground_state": {"method": "r²SCAN+rVV10", "program": "our DFT code", "energy_above_hull_meV_per_atom": 76, "magnetic_order": "none"}, "notes_on_the_results": {"notes": ["The highest energy at which Ba 5p holds most of the states is −12.38 eV, and the next band begins 0.55 eV above that.", "The rest of the states lies in shells that aren't named, such as most elements' outer s, or in no orbital, as between the atoms. At the conduction-band bottom it is so large that the named shells are a poor description. Most metals' empty p shells aren't projected on, so their neighbours' counts and shares take in part of that weight."]}, "run_times": {"this_property": ["Our DFT code, r²SCAN+rVV10 single point with density of states, 2 runs (12 atoms, 48 k-points, 384-point k-mesh for the density of states): 90 s to 2.1 min each on 16 vCPUs (Intel Xeon).", "Of these, the runs added for the analysis of the shells (methods run: r²SCAN+rVV10) used 34 vCPU-minutes.", "Of these, the runs added for the analysis of the band edges (methods run: r²SCAN+rVV10) used 24 vCPU-minutes.", "A calculation may also rest on runs that weren't added for it."]}}